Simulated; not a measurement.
{"formula": "Ba3Sc4O9", "space_group": "R-3m", "property": "pair of antisites", "of": {"defect": "Ba and Sc on each other's sites", "charge": 0}, "method": {"name": "r²SCAN supercell, relaxed in a fixed cell", "program": "dft", "known_error": "It wasn't checked against measurement; in our tests larger cells changed it by up to 0.52 eV, and may change it by more where the two atoms aren't neighbours or leave their sites."}, "notes": ["Only the neutral defect was calculated, though in a crystal with a gap a charged one may cost less.", "An element's sites are numbered in the order in which the structure lists them.", "The remaining notes are on the crystal's structure and ground state.", "The gap in r²SCAN is typically 20 to 30% too narrow, by our tests."], "values": {"energy_to_exchange_two_nearby_atoms_eV": null}, "structure": {"cell": {"a": 5.789, "c": 23.816}, "sites": [["Ba", "3a", 0, 0, 0], ["Ba", "6c", 0, 0, 0.4211], ["Sc", "6c", 0, 0, 0.1577], ["Sc", "6c", 0, 0, 0.2821], ["O", "9e", 0.5, 0, 0], ["O", "18h", 0.1614, 0.8386, 0.7769]], "relaxed_in": "r²SCAN", "starting_structure": "a calculated one, made by putting other elements into a structure from the Materials Project or the Crystallography Open Database and relaxing it with the learned potential PET-OMat"}, "ground_state": {"method": "r²SCAN", "program": "dft", "energy_above_hull_meV_per_atom": 0, "magnetic_order": "none"}, "notes_on_the_results": {"notes": ["Its energy isn't settled. One Ba lies 5.8 Å away, about as far as the supercell reaches, yet its bond to one O, which is 4.5 Å from the defect, goes from 3.07 to 3.86 Å. So the distortion may be that of the defect and its copies together, and a lone one's may differ. In a supercell of 64 atoms that repeats every 10.4 Å, the calculation gave 3.37 eV for the exchange of Ba2–Sc1 (3.73 Å). The swap is set against the supercell relaxed without it, which lies 0.02 eV under the undistorted crystal. A lone swap's energy in this crystal may be very different, so nothing here counts as a value. A learned potential (PET-OMat) gave DFT its first guess."]}, "run_times": {"this_property": ["The learned potential PET-OMat, relaxations of a supercell with an antisite pair (64 atoms, 6 defect positions): 90 s on 16 vCPUs (AMD EPYC).", "r²SCAN relaxation in a fixed cell, 4 runs (64 atoms, 9 k-points): from 24 s (6 steps) to 34 s (7 steps) on 16 vCPUs (AMD EPYC), summing to 1.9 min.", "r²SCAN single point, 8 runs (64 atoms): from 29 s (9 k-points, spin-polarised) to 40 s (3×3×3 k-mesh) on 16 vCPUs (AMD EPYC), summing to 4.7 min.", "r²SCAN single point, 2 runs (16 atoms): 5 s (36 k-points) and 7 s (108 k-points) on 4 vCPUs (AMD EPYC).", "Together these used 2.2 vCPU-hours.", "Its runs, timed or not, include those on the perfect crystal."]}}